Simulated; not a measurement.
{"formula": "KSr2IrH8", "space_group": "P-3m1", "property": "band gap", "method": {"name": "HSE06, without phonons or spin–orbit coupling, but for the values that name the coupling", "program": "dft", "known_error": "In our tests on nine compounds of Pd, Pt or Ir without moments, none an oxide, fluoride or chloride, HSE06 missed the measured gap by 0.3 eV on average, either way."}, "notes": ["If this gap lies between the filled and the empty d levels of Ir, excitations within that shell can absorb light far below it.", "HSE06's band edges were sought on its k-mesh, at points where the ground state's bands lie at or near their edges, and where its own levels pointed to a narrower gap. So a place that symmetry doesn't fix is usually taken from those bands, and is only rough.", "The change that spin–orbit coupling makes to the gap is from HSE06 made self-consistent with it.", "Coordinates of k are in the reciprocal axes of the conventional cell."], "values": {"band_gap_eV": 2.88, "gap_type": "indirect", "valence_top_at": "Γ", "conduction_bottom_at": "near k = (0, 0.46, 0.44)", "least_direct_gap_eV": 3.98, "least_direct_gap_at": "near k = (0, 0.23, 0.41)", "band_gap_with_spin_orbit_eV": 2.91, "least_direct_gap_with_spin_orbit_eV": 4.0}, "structure": {"cell": {"a": 5.097, "c": 7.1}, "sites": [["K", "1a", 0, 0, 0], ["Sr", "2d", "1/3", "2/3", 0.2959], ["Ir", "1b", 0, 0, 0.5], ["H", "2d", "1/3", "2/3", 0.9538], ["H", "6i", 0.1551, 0.8449, 0.6338]], "relaxed_in": "r²SCAN", "starting_structure": "a calculated one from the Alexandria database"}, "ground_state": {"method": "r²SCAN", "program": "dft", "energy_above_hull_meV_per_atom": 79, "band_gap_eV": 2.3, "band_gap_with_spin_orbit_eV": 2.32, "magnetic_order": "none"}, "run_times": {"this_property": ["HSE06 single point with band energies, 2 runs (12 atoms, bands at 2 k-points): 11 s (36 k-points) and 15 s (72 k-points) on 16 vCPUs (Intel Xeon).", "HSE06+SOC single point with band energies (12 atoms, 36 k-points, bands at 2 k-points): 47 s on 16 vCPUs (Intel Xeon).", "Together these used 19 vCPU-minutes."]}}